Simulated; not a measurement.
{"fragment": "SiH3", "formula": "SiH3", "covered_by": "F*, 14 in the cell, or 13.6 a nm²", "face": "Ir(111)", "about": "Part of a network of reactions for the thermal atomic layer deposition of Ir on itself. The slab was cut from the crystal at rev-vdW-DF2's lattice (a = 3.859 Å), and is 11.1 Å thick, with its lowest 67% of atoms held. In rev-vdW-DF2's tests of this slab with Cl, CO and an adatom, a finer k-mesh than the energies' moved an energy of adsorption by up to 0.02 eV (1.0%), a wider cell (where the site was the same) by 0.05 eV (2.3%), and more held layers by 0.06 eV (2.9%), where the percentages are of those energies' mean size.", "method": "Plane-wave PAW DFT in our DFT code. rev-vdW-DF2 made the structures and vibrations, from starts that learned potentials proposed, and r²SCAN+rVV10, optB88-vdW and RPBE are single points on those structures. optB88-vdW is close kin to rev-vdW-DF2, so their agreement shows little. RPBE has no dispersion, so it binds large fragments too weakly, to the slab and to each other. A star marks what is adsorbed. Energies are electronic, with no zero-point energy unless they say so. PET-MAD ran with D3 dispersion. The slab is Ir96, with its lowest 64 atoms held, in a cell of 1.03 nm² by 27.5 Å, with a dipole correction. Its k-mesh is 2×2 shifted for structures and 3×3 shifted for energies, which are extrapolated from a Gaussian smearing of 0.2 eV. Each energy had a search for lower electronic states. rev-vdW-DF2's also tested for a magnet, and the other methods have spin only where it found one. In a bond or a structure the slab's atoms are marked (s) and the layer's (l), and z is from the slab's highest atom under the layer alone. Atoms count as bonded within 1.22 times the sum of their covalent radii plus 0.1 Å, and hollows of different stacking aren't told apart. The layer's copies are spectators, and whatever the equation names is added to them. Every structure has that same count, which stay whole on the slab but are arranged anew, and its energy is taken against the layer alone, as its own search arranged it, which needn't be the lowest way. What is added can squeeze the spectators into the rest of a small cell, which can cost more than on a wide face at this coverage. Only a metal atom that is added, bare or in a complex, may bond to spectators, and not if one of its ligands is their like. Any other bond to one counts as another species, and so as another step. Whether such a layer would form, or last at a process's temperature, isn't tested here.", "the_layer_alone_in_rev-vdW-DF2": {"copies_by_their_bonds": {"F to 1 Ir": 14}}, "known_errors": ["Against 9 binding energies of H, O and small molecules on Ru, Rh and Ir, derived from measurements, the mean absolute error was 0.33 eV (29% of the mean size) in rev-vdW-DF2, 0.49 (43%) in r²SCAN+rVV10, 0.33 (29%) in optB88-vdW and 0.29 (25%) in RPBE. In rev-vdW-DF2, all of them were too strong. RPBE's error is mostly that of NH₃ and two alkanes, which it binds too weakly or not at all. In rev-vdW-DF2, 7 differences between them of over 0.2 eV (0.61 on average) were 25% off, and 100% had the right sign. So rev-vdW-DF2 missed our pass mark (0.2 eV and 25%, with differences under 50% off and 85% right in sign). Trends between faces are barely tested. No measured case had a halogen, a precursor or a large ligand, or was on Mo or a compound.", "That check is of clean faces. Among spectators only two values were checked, water's binding among O on Ru and CO's barrier to burning among O on Rh (with 0.44 of a layer, against the measured 0.5), and the mean absolute error was 0.18 eV (20% of the mean size) in rev-vdW-DF2, 0.33 (37%) in r²SCAN+rVV10, 0.18 (21%) in optB88-vdW and 0.27 (30%) in RPBE. These are too few for a pass.", "A lower arrangement may exist. A fragment that is no step's reactant has seldom had such a start.", "Of 161 random states and tops on covered faces, a search twice as long from another seed found one lower by over 0.1 eV for 29 (18%), by 1.12 eV at most, and only a higher one for 25. It found one for 1 of the 2 that had none.", "In 14 random cases with no spin in the narrower cells, VASP's r²SCAN+rVV10 gave the saddles' heights over their two ends within 0.008 eV of this program's on average (1.0% of their mean size), and 0.04 eV at worst."], "search": "The learned potential PET-MAD relaxed 72 starts, and then 32 changes to the lowest. One more had DFT's state on the clean face, held while the spectators settled. Some were set aside, as it bonded to a spectator (52 starts); a spectator rose out of contact with the slab (4 starts). Another learned potential relaxed the lowest again. DFT relaxed 2 of the proposed structures.", "outcome": "No minimum was found in which it and the layer both stay whole, with no bond between them that would count as another species. In rev-vdW-DF2 the lowest of the starts that broke gave SiH2* + H*, and didn't leave the layer and the slab as they were.", "run_times": ["a search for a fragment's layers with the learned potential PET-MAD (118 atoms): 2,085 s on 16 vCPUs (AMD EPYC).", "anneals by molecular dynamics, and relaxations with a learned potential, and not DFT (110 atoms): 94 s on one shared H100.", "relaxations with a learned potential, and not DFT, 2 runs (110 to 114 atoms): 1 to 3 s each on one shared H100.", "rev-vdW-DF2 relaxation of a slab in our DFT code, 6 runs (110 to 114 atoms): 66 to 402 s each on 16 vCPUs (AMD EPYC, Intel Xeon).", "rev-vdW-DF2 single point on a slab in our DFT code, with a search for lower electronic states, 2 runs (110 atoms): 64 to 434 s each on 16 vCPUs (AMD EPYC).", "a search for a fragment's poses with the learned potential PET-MAD (100 atoms): 194 s on 16 vCPUs (AMD EPYC).", "a search for a fragment's poses among spectators with the learned potential PET-MAD (114 atoms): 669 s on 16 vCPUs (AMD EPYC).", "a search for spectators' places around a held fragment with the learned potential PET-MAD (114 atoms): 299 s on 16 vCPUs (Intel Xeon).", "r²SCAN+rVV10 single point on a slab in our DFT code, with a search for lower electronic states (110 atoms): 309 s on 16 vCPUs (AMD EPYC).", "optB88-vdW single point on a slab in our DFT code, with a search for lower electronic states (110 atoms): 61 s on 16 vCPUs (AMD EPYC).", "RPBE single point on a slab in our DFT code, with a search for lower electronic states (110 atoms): 54 s on 16 vCPUs (AMD EPYC)."]}